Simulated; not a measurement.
{"material": "amorphous SiO₂/largely crystalline HfO₂ with an oxide layer of 75% Nb and 25% Ga", "family": "dipole layers between amorphous silica and largely crystalline hafnia", "design": {"dopant": "Ga", "codopant": "Nb", "share": 75}, "added_cations_1e14_per_cm2": {"Ga": 1.81, "Nb": 5.44}, "method": "Learned potentials made this structure. NEP89 quenched the two films, and PET-MAD relaxed them, and then, with every mass set to 25 u, melted the middle of the stack at 5000 K, held it at 3200 K for 4.5 ps, cooled it to 1400 K in 9 ps and then to 100 K, and relaxed it. r²SCAN at 500 eV (PAW, Γ point, dipole correction) then relaxed it for up to 12 steps, towards 0.12 eV/Å. Atoms tagged 0 stayed where the potentials put them, and those tagged 2 moved as one body. The undoped stacks' and crystalline oxides' values were calculated beforehand in the DFT code, with the same PAW files. A threshold shift is the vacuum step of a blank, which is the same stack with a layer of HfO₂, less this stack's.", "check_against_measurements": "This method missed its check: for six elements, differences between mean shifts were 0.32 V off, where 0.25 was allowed and predicting no change gives 0.44. That supports a large change's direction, and not its size. The other quantities are unchecked. No measured shift was compared for Ga. No measured shift was compared for Nb.", "limits": "There is no silicon channel, gate metal or fixed charge, and the layer was put at the interface by hand. The potentials have no explicit long-range electrostatics. PET-MAD's energies favour large dipoles more than r²SCAN's do, so it probably exaggerates differences between layers. The slab's free faces can set its gap. The melt's height is fixed by an assumed volume for each oxide, which the added thickness mostly repeats.", "note": "This is one small glass. Its step scatters from glass to glass by 0.6 to 1.2 V, depending on the layer, so only the mean of many is a prediction. A state's shares are as the DFT code divides it among the atoms, and another division would give other shares.", "zero_of_the_shifts": "The blank only adds HfO₂ to HfO₂, which should shift nothing, yet its vacuum step lies 0.26 ± 0.05 V from that of the stack with no layer, for an unknown cause. So the zero of these shifts is unsure by about that much, and those from the blank were mostly more negative than the measured ones. This layer's mean shift is negative from the blank and positive from the stack with no layer, so the calculation doesn't show which way it moves a threshold.", "threshold_shift_of_all_cells_V": {"mean": -0.053, "standard_error": 0.064, "cells": 125, "mean_from_the_stack_with_no_layer": 0.201}, "r2SCAN": {"vacuum_step_hafnia_less_silica_eV": -0.561, "slab_gap_eV": 2.836, "highest_filled_state_shares": {"O": 0.95, "Si": 0.0, "Hf": 0.05, "Nb": 0.0, "Ga": 0.0}, "lowest_empty_state_shares": {"O": 0.31, "Si": 0.01, "Hf": 0.0, "Nb": 0.67, "Ga": 0.01}, "threshold_shift_V": -0.983, "largest_force_left_eV_per_angstrom": 0.716, "dopants": {"Ga": {"effective_coordination_number": 3.84, "oxygen_bond_angstrom": 1.841, "share_of_its_oxygens_on_Si": 0.5, "share_of_its_oxygens_on_Hf": 0.12}, "Nb": {"effective_coordination_number": 4.38, "oxygen_bond_angstrom": 1.893, "share_of_its_oxygens_on_Si": 0.32, "share_of_its_oxygens_on_Hf": 0.36}}, "Si_O_Si_bridges": 42, "oxygens_on_one_Si": 12, "O_O_bonds": 0}, "structure_from_the_learned_potentials": {"cell_angstrom": [10.5, 10.5, 30.0], "elements": "O Si Si Si O O O Si O O O O O O O Si O O Si Si O O Si O O Si O O Si O Si O Si O Si O O O Si O O O O O Si Si O O O Si O O O O Si O O Si O O O O O Si O Si O Si Si Si O O O O O Hf O Hf O O Hf Hf Hf Hf Hf O O O Hf O O O O Hf O Hf O O O O O O O O O O O O O Hf O Hf Hf O Hf Hf O O O O Hf Hf O O O Hf O O Hf O Hf Hf Hf O O O Hf O O O O Hf O O O O Nb Nb O O O O Ga O Nb O O Nb O Nb Nb O Ga O O O O O O O", "tags": "11101010011010101100010010001110100001111110111101101010100001010011101011112111111121212122222122121222122212212221111121112221112222112212212111111111111111111111111111", "positions_angstrom": [[8.549, 10.184, 10.873], [5.607, 8.586, 10.222], [0.961, 8.711, 12.343], [6.634, 8.382, 7.743], [6.8, 3.664, 14.126], [3.826, 2.789, 9.058], [7.421, 8.811, 13.014], [9.465, 2.589, 8.511], [0.504, 2.255, 8.047], [5.096, 6.848, 16.861], [9.929, 8.968, 12.776], [0.215, 10.23, 8.005], [3.41, 6.667, 14.881], [9.564, 5.928, 6.324], [5.784, 0.374, 13.532], [0.152, 10.073, 6.369], [1.264, 2.793, 13.183], [5.776, 4.735, 11.839], [8.408, 1.641, 6.074], [4.251, 2.934, 7.519], [5.741, 6.997, 7.745], [4.075, 8.54, 9.669], [5.97, 5.375, 7.666], [7.142, 5.053, 6.602], [6.036, 7.062, 10.668], [5.689, 0.572, 6.336], [8.088, 7.968, 7.2], [10.138, 7.206, 8.634], [8.577, 1.268, 11.225], [1.997, 5.229, 13.11], [5.595, 5.493, 10.398], [8.391, 1.663, 7.709], [3.222, 2.169, 10.423], [6.766, 9.087, 9.185], [2.854, 0.858, 6.382], [1.548, 0.157, 5.71], [4.211, 0.313, 5.666], [1.796, 1.327, 10.125], [10.169, 7.07, 10.246], [7.373, 9.776, 15.428], [4.037, 5.568, 9.91], [4.381, 1.892, 16.832], [2.925, 3.43, 11.408], [4.683, 4.481, 7.219], [6.419, 9.484, 14.143], [2.7, 6.683, 13.465], [5.82, 6.032, 14.305], [9.187, 2.235, 10.071], [3.076, 2.492, 6.457], [6.499, 5.002, 13.29], [10.326, 5.63, 11.001], [6.43, 4.784, 9.102], [8.81, 7.68, 10.881], [9.149, 4.119, 8.115], [4.953, 7.006, 15.292], [2.651, 0.53, 7.992], [1.021, 7.939, 10.841], [9.586, 7.378, 7.101], [9.504, 0.503, 5.676], [8.792, 3.213, 5.675], [6.974, 1.133, 5.486], [4.34, 1.349, 11.292], [6.045, 9.573, 6.83], [5.681, 0.699, 11.922], [5.433, 1.809, 7.373], [8.686, 4.574, 6.621], [10.101, 6.232, 14.386], [8.567, 8.929, 11.891], [2.596, 3.708, 12.956], [1.196, 0.878, 8.626], [5.695, 9.694, 11.358], [10.424, 8.464, 6.203], [8.449, 2.69, 20.822], [3.165, 2.824, 19.004], [1.366, 2.644, 20.84], [8.203, 6.791, 19.017], [10.162, 1.299, 22.699], [3.233, 4.228, 20.424], [4.891, 7.994, 20.761], [8.593, 5.214, 20.317], [4.902, 1.51, 19.108], [10.241, 4.019, 20.395], [10.087, 9.135, 20.432], [6.59, 9.393, 20.37], [6.662, 5.078, 24.088], [1.405, 5.257, 20.657], [4.913, 9.03, 24.452], [6.665, 2.791, 18.876], [4.914, 7.662, 22.982], [3.198, 5.517, 18.804], [3.158, 3.828, 22.502], [6.662, 6.546, 22.693], [10.165, 3.827, 22.505], [10.162, 5.076, 24.091], [3.16, 1.298, 22.696], [8.234, 1.472, 19.126], [4.909, 3.781, 24.452], [1.415, 9.027, 24.454], [4.953, 5.289, 20.591], [10.161, 6.546, 22.697], [4.887, 0.039, 20.633], [1.414, 3.78, 24.464], [1.411, 0.969, 24.514], [8.412, 0.973, 24.513], [3.64, 3.312, 14.12], [8.408, 6.225, 24.511], [6.669, 3.825, 22.504], [4.913, 0.971, 24.506], [4.957, 2.729, 20.819], [4.912, 2.412, 22.981], [6.669, 9.075, 22.499], [1.625, 1.502, 19.124], [1.411, 7.661, 22.979], [1.411, 6.223, 24.512], [8.413, 7.664, 22.98], [1.548, 6.705, 19.092], [6.649, 8.075, 18.862], [1.446, 7.951, 20.848], [9.285, 0.058, 17.944], [1.184, 6.878, 16.98], [10.162, 10.324, 24.085], [3.181, 9.331, 20.344], [1.143, 10.398, 20.225], [10.054, 9.008, 15.743], [3.164, 6.547, 22.697], [6.664, 10.327, 24.084], [10.164, 9.076, 22.498], [6.571, 0.31, 18.806], [6.673, 4.163, 20.346], [8.325, 7.926, 20.849], [1.411, 2.414, 22.988], [8.414, 2.416, 22.986], [3.161, 10.323, 24.084], [8.417, 3.781, 24.463], [8.487, 10.467, 20.478], [10.139, 7.736, 19.0], [3.161, 5.076, 24.088], [6.666, 1.298, 22.694], [6.624, 5.523, 18.796], [4.914, 6.224, 24.514], [8.415, 9.03, 24.455], [4.905, 6.724, 18.901], [3.161, 9.075, 22.497], [3.218, 0.287, 18.842], [1.407, 1.897, 17.093], [0.276, 4.97, 18.498], [10.171, 7.202, 16.065], [0.466, 3.687, 17.134], [10.151, 2.554, 18.801], [7.007, 1.6, 11.546], [5.284, 8.497, 14.684], [9.391, 3.628, 13.482], [3.331, 7.124, 10.478], [2.343, 0.958, 14.732], [8.914, 0.088, 16.141], [1.494, 7.76, 13.514], [1.984, 4.071, 16.132], [9.706, 5.261, 12.863], [9.662, 1.293, 12.424], [3.019, 2.361, 15.776], [0.772, 1.036, 13.477], [3.138, 8.021, 18.852], [8.269, 3.166, 15.012], [9.513, 4.023, 16.107], [3.611, 7.157, 12.245], [10.186, 0.974, 14.979], [7.926, 5.714, 12.784], [8.073, 1.798, 16.199], [1.626, 10.171, 12.39], [8.688, 6.726, 17.014]]}, "structure_after_r2SCAN": {"cell_angstrom": [10.5, 10.5, 30.0], "elements": "O Si Si Si O O O Si O O O O O O O Si O O Si Si O O Si O O Si O O Si O Si O Si O Si O O O Si O O O O O Si Si O O O Si O O O O Si O O Si O O O O O Si O Si O Si Si Si O O O O O Hf O Hf O O Hf Hf Hf Hf Hf O O O Hf O O O O Hf O Hf O O O O O O O O O O O O O Hf O Hf Hf O Hf Hf O O O O Hf Hf O O O Hf O O Hf O Hf Hf Hf O O O Hf O O O O Hf O O O O Nb Nb O O O O Ga O Nb O O Nb O Nb Nb O Ga O O O O O O O", "tags": "11101010011010101100010010001110100001111110111101101010100001010011101011112111111121212122222122121222122212212221111121112221112222112212212111111111111111111111111111", "positions_angstrom": [[8.588, 10.208, 10.801], [5.539, 8.62, 10.168], [0.837, 8.79, 12.337], [6.634, 8.382, 7.743], [6.863, 3.635, 14.013], [3.826, 2.789, 9.058], [7.3, 8.92, 12.86], [9.465, 2.589, 8.511], [0.504, 2.255, 8.047], [5.03, 7.134, 16.664], [9.776, 8.764, 12.744], [0.215, 10.23, 8.005], [3.4, 6.666, 14.7], [9.564, 5.928, 6.324], [5.662, 0.479, 13.425], [0.152, 10.073, 6.369], [1.128, 2.736, 12.909], [5.714, 4.744, 11.808], [8.408, 1.641, 6.074], [4.251, 2.934, 7.519], [5.741, 6.997, 7.745], [4.039, 8.534, 9.534], [5.97, 5.375, 7.666], [7.142, 5.053, 6.602], [5.934, 7.101, 10.675], [5.689, 0.572, 6.336], [8.088, 7.968, 7.2], [10.138, 7.206, 8.634], [8.516, 1.284, 11.202], [1.74, 5.316, 13.0], [5.57, 5.505, 10.376], [8.391, 1.663, 7.709], [3.131, 2.238, 10.399], [6.766, 9.087, 9.185], [2.854, 0.858, 6.382], [1.548, 0.157, 5.71], [4.211, 0.313, 5.666], [1.767, 1.312, 10.118], [10.111, 7.136, 10.233], [7.357, 10.09, 15.232], [4.035, 5.566, 9.822], [4.286, 2.404, 16.633], [2.757, 3.577, 11.24], [4.683, 4.481, 7.219], [6.368, 9.624, 14.014], [2.553, 6.717, 13.374], [5.822, 6.02, 14.254], [9.186, 2.249, 10.077], [3.076, 2.492, 6.457], [6.501, 4.992, 13.235], [10.309, 5.722, 10.986], [6.43, 4.784, 9.102], [8.681, 7.694, 10.754], [9.149, 4.119, 8.115], [4.93, 7.089, 15.096], [2.651, 0.53, 7.992], [0.907, 8.076, 10.824], [9.586, 7.378, 7.101], [9.504, 0.503, 5.676], [8.792, 3.213, 5.675], [6.974, 1.133, 5.486], [4.233, 1.499, 11.331], [6.045, 9.573, 6.83], [5.58, 0.784, 11.828], [5.433, 1.809, 7.373], [8.686, 4.574, 6.621], [9.988, 6.459, 14.381], [8.478, 8.933, 11.781], [2.357, 3.794, 12.773], [1.196, 0.878, 8.626], [5.512, 9.787, 11.241], [10.424, 8.464, 6.203], [8.332, 3.356, 20.515], [3.066, 3.437, 18.722], [1.291, 3.31, 20.579], [8.145, 7.47, 18.694], [10.071, 1.961, 22.415], [3.147, 4.845, 20.144], [4.82, 8.618, 20.494], [8.557, 5.887, 20.012], [4.804, 2.115, 18.876], [10.142, 4.673, 20.133], [9.973, 9.8, 20.118], [6.502, 10.014, 20.097], [6.571, 5.74, 23.804], [1.302, 5.897, 20.37], [4.822, 9.692, 24.168], [6.537, 3.412, 18.619], [4.822, 8.324, 22.698], [3.108, 6.124, 18.544], [3.066, 4.489, 22.218], [6.571, 7.207, 22.409], [10.074, 4.489, 22.221], [10.07, 5.738, 23.806], [3.069, 1.96, 22.412], [8.1, 2.098, 18.802], [4.818, 4.442, 24.168], [1.323, 9.688, 24.17], [4.889, 5.907, 20.29], [10.07, 7.208, 22.413], [4.8, 0.665, 20.386], [1.323, 4.442, 24.18], [1.32, 1.631, 24.23], [8.321, 1.635, 24.229], [3.421, 3.475, 13.938], [8.317, 6.886, 24.227], [6.578, 4.487, 22.22], [4.822, 1.633, 24.222], [4.847, 3.371, 20.552], [4.821, 3.074, 22.697], [6.578, 9.737, 22.215], [1.533, 2.104, 18.943], [1.32, 8.323, 22.695], [1.32, 6.885, 24.228], [8.321, 8.325, 22.696], [1.482, 7.34, 18.84], [6.562, 8.704, 18.546], [1.406, 8.585, 20.565], [9.351, 0.316, 17.915], [1.114, 7.664, 16.661], [10.071, 10.985, 23.801], [3.097, 9.934, 20.078], [1.06, 11.02, 20.043], [10.208, 9.897, 15.22], [3.072, 7.209, 22.413], [6.573, 10.988, 23.8], [10.073, 9.738, 22.214], [6.466, 0.906, 18.546], [6.629, 4.796, 20.064], [8.21, 8.576, 20.525], [1.32, 3.076, 22.704], [8.323, 3.078, 22.702], [3.07, 10.985, 23.8], [8.326, 4.443, 24.179], [8.367, 11.135, 20.236], [10.095, 8.258, 18.83], [3.07, 5.737, 23.804], [6.574, 1.959, 22.41], [6.62, 6.154, 18.529], [4.822, 6.885, 24.23], [8.324, 9.692, 24.171], [4.838, 7.296, 18.669], [3.07, 9.737, 22.213], [3.105, 0.899, 18.616], [1.247, 2.407, 16.935], [0.232, 5.57, 18.158], [10.262, 7.968, 15.566], [0.267, 4.195, 16.907], [10.046, 3.135, 18.572], [6.932, 1.598, 11.401], [5.271, 8.568, 14.484], [9.46, 3.83, 13.446], [3.318, 7.118, 10.352], [2.073, 1.224, 14.809], [8.791, 0.457, 16.157], [1.428, 7.89, 13.556], [1.754, 4.468, 15.796], [9.674, 5.458, 12.852], [9.433, 1.286, 12.508], [2.834, 2.763, 15.679], [0.543, 1.132, 13.663], [3.09, 8.628, 18.57], [8.329, 3.211, 14.984], [9.188, 4.425, 16.064], [3.387, 7.212, 12.116], [9.724, 1.797, 15.013], [7.858, 5.764, 12.693], [7.885, 2.102, 16.562], [1.345, 10.286, 12.498], [8.81, 7.802, 16.637]]}, "run_times": ["melt and quench of 2 cells with the learned potential PET-MAD, 64 runs (170 atoms): 2,083 to 6,668 s each on 4 vCPUs (AMD EPYC, Intel Xeon).", "r²SCAN relaxation, 128 runs (170 atoms): 102 to 1,479 s each on 16 vCPUs (AMD EPYC, Intel Xeon).", "HSE06 single point, 4 runs (170 atoms): 487 to 857 s each on 16 vCPUs (AMD EPYC, Intel Xeon)."]}